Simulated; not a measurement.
{"formula": "Na3B3O4(OH)4", "space_group": "Cc", "property": "orbital make-up of the electronic states", "method": {"name": "r²SCAN, with Löwdin's projections of the states", "program": "our DFT code", "known_error": "In our tests on 61 crystals, our DFT code and VASP agreed within 0.05 eV on a centre and 1 point on a share nine times in ten, but another choice of orbitals often changes a share by 10 to 60% of itself, and typically moves a centre by 0.1 eV, or by 0.3 for an early metal's d and 0.7 for a metal's p."}, "notes": ["Our DFT code projects the states on free atoms' orbitals, made orthogonal by Löwdin's method, and our own script averages over energy, so counts and shares are approximate.", "A shell's centre is the mean energy of the middle 80% of its filled states, over all its element's atoms, and its marks are the means around their 10% and 90% points. Its count includes its share of the bonds, so a formally empty shell has one too.", "What a shell has below the lowest energy that is counted, as in the 2s bands of N, O and F, is left out, so its count can be short.", "Energies are from the valence-band top, and states are counted down to −12 eV. A shell may have gaps between its marks, so its centre is a mean and needn't be a level. Weight in a distant band can pull a mark far out, and the centre too.", "The shares of the highest filled and the lowest empty state are means over any states that are degenerate with them. Those within 0.3 eV can differ, since a flatter band nearby can outweigh that state.", "The remaining notes are on the crystal's structure and ground state.", "The gap in r²SCAN is typically 20 to 30% too narrow, by our tests."], "caution": "Some of these results are doubtful; see the notes after them.", "structure": {"cell": {"a": 12.804, "b": 7.696, "c": 6.932, "beta": 98.44}, "sites": [["Na", "4a", 0, 0.0122, 0], ["Na", "4a", 0.09, 0.4079, 0.4232], ["Na", "4a", 0.3447, 0.0905, 0.5342], ["H", "4a", 0.0459, 0.2728, 0.8571], ["H", "4a", 0.1473, 0.0405, 0.3159], ["H", "4a", 0.206, 0.2256, 0.8372], ["H", "4a", 0.3812, 0.2492, 0.8915], ["B", "4a", 0.1977, 0.2181, 0.1355], ["B", "4a", 0.2868, 0.4874, 0.6909], ["B", "4a", 0.3973, 0.2387, 0.1906], ["O", "4a", 0.1187, 0.1465, 0.2502], ["O", "4a", 0.1616, 0.1682, 0.9273], ["O", "4a", 0.1956, 0.4109, 0.1528], ["O", "4a", 0.2811, 0.3139, 0.7], ["O", "4a", 0.3003, 0.1469, 0.2062], ["O", "4a", 0.3846, 0.4294, 0.2186], ["O", "4a", 0.4352, 0.2119, 1.0004], ["O", "4a", 0.4769, 0.1684, 0.3455]], "relaxed_in": "r²SCAN", "starting_structure": "a measured one from the Crystallography Open Database"}, "values": {"filled_shells": {"H 1s": {"electrons_per_atom": 0.4, "centre_eV": -6.11, "lower_mark_eV": -8.1, "upper_mark_eV": -3.3}, "B 2p": {"electrons_per_atom": 1.1, "centre_eV": -4.94, "lower_mark_eV": -7.1, "upper_mark_eV": -2.2}, "O 2p": {"electrons_per_atom": 5.0, "centre_eV": -2.75, "lower_mark_eV": -6.8, "upper_mark_eV": -0.3}}, "shares_within_0.3_eV_of_the_valence_band_top_percent": {"O 2p": 97, "B 2p": 1, "the rest": 2}, "shares_within_0.3_eV_of_the_conduction_band_bottom_percent": {"H 1s": 5, "O 2p": 3, "B 2p": 1, "the rest": 92}, "shares_of_the_highest_filled_state_percent": {"O 2p": 98, "B 2p": 1, "the rest": 1}, "shares_of_the_lowest_empty_state_percent": {"H 1s": 5, "O 2p": 1, "the rest": 94}}, "ground_state": {"method": "r²SCAN", "program": "our DFT code", "energy_above_hull_meV_per_atom": 1, "magnetic_order": "none"}, "notes_on_the_results": {"notes": ["The rest of the states lies in shells that aren't named, such as most elements' outer s, or in no orbital, as between the atoms. At the conduction-band bottom it is so large that the named shells are a poor description. Most metals' empty p shells aren't projected on, so their neighbours' counts and shares take in part of that weight."]}, "run_times": {"this_property": ["Our DFT code, r²SCAN single point with density of states (36 atoms, 4×4×4 k-mesh, 648-point k-mesh for the density of states): 78 s on 16 vCPUs (AMD EPYC)."]}}